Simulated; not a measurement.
{"formula": "RbKHfO3", "space_group": "C2/c", "property": "band gap", "method": {"name": "HSE06, without phonons or spin–orbit coupling, but for the values that name the coupling", "program": "dft", "known_error": "In our tests on crystals other than halides to which it gave 4 to 6 eV, HSE06 missed 14 measured band gaps by 0.4 eV on average, nearly always too narrow, and 28 edges of absorption by as much, either way."}, "notes": ["The change that spin–orbit coupling makes to the gap is from HSE06 made self-consistent with it."], "structure": {"cell": {"a": 6.372, "b": 12.471, "c": 5.828, "beta": 97.12}, "sites": [["Rb", "4e", 0, 0.2557, 0.25], ["K", "4e", 0, 0.5858, 0.25], ["Hf", "4e", 0, 0.9485, 0.25], ["O", "4e", 0, 0.7944, 0.25], ["O", "8f", 0.2026, 0.023, 0.498]], "relaxed_in": "r²SCAN", "starting_structure": "a calculated one, made by putting other elements into a structure from the Materials Project or the Crystallography Open Database and relaxing it with the learned potential PET-OMat"}, "values": {"band_gap_eV": 4.87, "gap_type": "direct", "valence_top_at": "Γ", "conduction_bottom_at": "Γ", "least_direct_gap_eV": 4.87, "band_gap_with_spin_orbit_eV": 4.85, "least_direct_gap_with_spin_orbit_eV": 4.85}, "ground_state": {"method": "r²SCAN", "program": "dft", "energy_above_hull_meV_per_atom": 7, "band_gap_eV": 3.98, "band_gap_with_spin_orbit_eV": 3.96, "magnetic_order": "none"}, "run_times": {"this_property": ["HSE06 single point with band energies (12 atoms, 24 k-points, bands at 3 k-points): 13 s on 16 vCPUs (AMD EPYC).", "HSE06 single point (12 atoms, 3×3×3 k-mesh): 10 s on 16 vCPUs (AMD EPYC).", "HSE06+SOC single point (12 atoms, 3×3×3 k-mesh): 51 s on 16 vCPUs (AMD EPYC).", "Together these used 20 vCPU-minutes."]}}